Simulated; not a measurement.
{"formula": "Zr2Pt4AlSi3", "space_group": "P-4m2", "property": "electric field gradients and quadrupole couplings", "method": {"name": "r²SCAN", "program": "dft", "known_error": "These runs use's own PAW data, which differ from the ground state's."}, "notes": ["The gradients are for atoms at rest. Vzz is the tensor's principal value of largest size. A coupling is the size of eQVzz/h, for the isotope's tabulated quadrupole moment Q (Stone, IAEA, INDC(NDS)-0833, 2021). A site's number counts its element's sites in the structure's order.", "Spin–orbit coupling is left out, which can move the gradients at and beside Pt. In our tests it moved some heavy elements' by next to nothing, and Bi's in Bi₂Se₃ by over half."], "caution": "Some of these results are doubtful; see the notes after them.", "structure": {"cell": {"a": 3.896, "c": 10.752}, "sites": [["Zr", "2g", 0, 0.5, 0.226], ["Pt", "1a", 0, 0, 0], ["Pt", "1b", 0.5, 0.5, 0], ["Pt", "2g", 0, 0.5, 0.6427], ["Al", "1c", 0.5, 0.5, 0.5], ["Si", "1d", 0, 0, 0.5], ["Si", "2g", 0, 0.5, 0.8576]], "relaxed_in": "r²SCAN", "starting_structure": "a calculated one from the Alexandria database"}, "values": {"sites": {"Zr": {"Vzz_1e21_V_per_m2": 5.85, "asymmetry": 0.38, "isotope": "91Zr", "quadrupole_coupling_size_MHz": 24.9, "highest_NQR_line_MHz": 7.27}, "Pt1": {"Vzz_1e21_V_per_m2": -7.43, "asymmetry": 0.0, "Vzz_axis": "along c"}, "Pt2": {"Vzz_1e21_V_per_m2": -7.15, "asymmetry": 0.0, "Vzz_axis": "along c"}, "Pt3": {"Vzz_1e21_V_per_m2": -12.2, "asymmetry": 0.21, "Vzz_axis": "along c (towards a neighbouring Si)"}, "Al": {"Vzz_1e21_V_per_m2": -0.98, "asymmetry": 0.0, "isotope": "27Al", "quadrupole_coupling_size_MHz": 3.47, "highest_NQR_line_MHz": 1.04}, "Si1": {"Vzz_1e21_V_per_m2": -0.16, "asymmetry": 0.0}, "Si2": {"Vzz_1e21_V_per_m2": -1.33, "asymmetry": 0.29}}}, "ground_state": {"method": "r²SCAN", "program": "dft", "energy_above_hull_meV_per_atom": 76, "magnetic_order": "none"}, "notes_on_the_results": {"notes": ["By Löwdin's projections in the DFT code, Pt1's d orbitals hold 8.93 electrons, and dxy + dx²−y² − (dxz + dyz)/2 − dz² is +0.05, with z along the axis of Vzz; Pt2's d orbitals hold 8.93 electrons, and dxy + dx²−y² − (dxz + dyz)/2 − dz² is +0.03, with z along the axis of Vzz; Pt3's d orbitals hold 8.98 electrons, and dxy + dx²−y² − (dxz + dyz)/2 − dz² is +0.09, with z along the axis of Vzz. These counts move charge from anions to cations, so they compare only between sites with like neighbours, and to about 0.03 electron. A positive imbalance makes Vzz more positive, but uneven p orbitals, which aren't counted, often outweigh it.", "The gradient at Pt1, Pt2 and Pt3 is what is left of large parts that cancel.", "At Zr, Al, Si1 and Si2, a coarser mesh of k-points may change the gradient by up to a quarter, or by 0.04 × 10²¹ V/m² where it is small.", "We haven't compared a gradient at Pt1, Pt2 and Pt3 with measurement, so the known error doesn't cover it."]}, "run_times": {"this_property": ["r²SCAN single point with electric field gradients (10 atoms, 2,420 k-points): 3.2 min on 4 vCPUs (Intel Xeon).", "r²SCAN single point with electric field gradients on a coarser k-mesh as a check (10 atoms, 1,152 k-points): 98 s on 4 vCPUs (Intel Xeon).", "r²SCAN single point (10 atoms, 588 k-points): 41 s on 4 vCPUs (Intel Xeon).", "Together these used 22 vCPU-minutes."]}}